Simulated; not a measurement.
{"formula": "C8H5Br2NO4", "space_group": "P2_1/c", "property": "Bader charges", "method": {"name": "r²SCAN+rVV10, with Bader's analysis of the density", "program": "our DFT code", "known_error": "In our tests on over 100 crystals, our DFT code's and VASP's mean charges of an element differed by 0.01 e in the median, and by about 0.3 e at most, in perchlorates, where our DFT code's match a calculation with all the electrons."}, "notes": ["Sites are numbered by element in the order of the structure's list, and are given only where an element's atoms differ by 0.05 e or more.", "A Bader charge is not an oxidation state: in a salt it's usually smaller, and in an alloy it also counts how the atoms share the space.", "Our own script averages the atoms' charges, and gives any maximum of the density on a bond between two like atoms of a non-metal or metalloid to those atoms.", "The remaining notes are on the crystal's structure and ground state.", "In a crystal of molecules, the gap in r²SCAN+rVV10 was typically 35 to 45% narrower than by G₀W₀ in our tests."], "values": {"mean_charges_e": {"C": 0.31, "H": 0.09, "O": -0.82, "N": 0.36, "Br": 0.01}, "charges_of_unlike_sites_e": {"C1": -0.06, "C2": 1.09, "C3": 0.04, "C4": 0.71, "C5": 0.4, "C6": -0.07, "C7": 0.28, "C8": 0.07, "H1": 0.08, "H2": 0.11, "H3": 0.04, "H4": 0.14, "H5": 0.08, "O1": -1.16, "O2": -0.48, "O3": -1.18, "O4": -0.47}, "mean_basin_volumes_Å3": {"C": 9.0, "H": 6.1, "O": 15.5, "N": 6.8, "Br": 33.5}}, "structure": {"cell": {"a": 4.29, "b": 17.729, "c": 12.808, "beta": 101.23}, "sites": [["C", "4e", 0.0104, 0.0854, 0.1818], ["C", "4e", 0.0132, 0.0571, 0.8112], ["C", "4e", 0.1179, 0.0177, 0.2313], ["C", "4e", 0.1348, 0.1555, 0.2211], ["C", "4e", 0.1879, 0.2458, 0.603], ["C", "4e", 0.3806, 0.1562, 0.3111], ["C", "4e", 0.3656, 0.0227, 0.3197], ["C", "4e", 0.5014, 0.09, 0.36], ["H", "4e", 0.0826, 0.1905, 0.5846], ["H", "4e", 0.1622, 0.5982, 0.6718], ["H", "4e", 0.1614, 0.2198, 0.0313], ["H", "4e", 0.309, 0.5904, 0.0705], ["H", "4e", 0.438, 0.2404, 0.6399], ["O", "4e", -0.0106, 0.7198, 0.3239], ["O", "4e", 0.2639, 0.0443, 0.5618], ["O", "4e", 0.2957, 0.0699, 0.8305], ["O", "4e", 0.31, 0.6024, 0.8592], ["N", "4e", 0.4798, 0.5461, 0.8761], ["Br", "4e", 0.2933, 0.5867, 0.4467], ["Br", "4e", 0.5389, 0.2493, 0.3682]], "relaxed_in": "r²SCAN+rVV10", "starting_structure": "a measured one from the Crystallography Open Database"}, "ground_state": {"method": "r²SCAN+rVV10", "program": "our DFT code", "energy_above_hull_meV_per_atom": 495, "magnetic_order": "none"}, "notes_on_the_results": {"notes": ["The remaining notes are on the crystal's structure and ground state.", "Its volume ends 7% smaller than in the measured structure from which it began. The calculation leaves out thermal and zero-point expansion."]}, "run_times": {"this_property": ["Our DFT code, r²SCAN+rVV10 single point with Bader charges (80 atoms, 56 k-points): 69 s on 16 vCPUs (Intel Xeon)."]}}